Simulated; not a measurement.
{"formula": "SOBr2", "space_group": "Pca2_1", "property": "orbital make-up of the electronic states", "method": {"name": "r²SCAN+rVV10, with Löwdin's projections of the states", "program": "our DFT code", "known_error": "In our tests on 61 crystals, our DFT code and VASP agreed within 0.05 eV on a centre and 1 point on a share nine times in ten, but another choice of orbitals often changes a share by 10 to 60% of itself, and typically moves a centre by 0.1 eV, or by 0.3 for an early metal's d and 0.7 for a metal's p."}, "notes": ["Our DFT code projects the states on free atoms' orbitals, made orthogonal by Löwdin's method, and our own script averages over energy, so counts and shares are approximate.", "A shell's centre is the mean energy of the middle 80% of its filled states, over all its element's atoms, and its marks are the means around their 10% and 90% points. Its count includes its share of the bonds, so a formally empty shell has one too.", "What a shell has below the lowest energy that is counted, as in the 2s bands of N, O and F, is left out, so its count can be short.", "Energies are from the valence-band top, and states are counted down to −12 eV. A shell may have gaps between its marks, so its centre is a mean and needn't be a level. Weight in a distant band can pull a mark far out, and the centre too.", "The shares of the highest filled and the lowest empty state are means over any states that are degenerate with them. Those within 0.3 eV can differ, since a flatter band nearby can outweigh that state.", "The rest of the states lies in shells that aren't named, such as most elements' outer s, or in no orbital, as between the atoms.", "These states are calculated without spin–orbit coupling, which would split Br 4p.", "The remaining notes are on the crystal's structure and ground state.", "In a crystal of molecules, the gap in r²SCAN+rVV10 was typically 35 to 45% narrower than by G₀W₀ in our tests."], "structure": {"cell": {"a": 11.585, "b": 3.981, "c": 17.944}, "sites": [["S", "4a", 0.0138, 0.1114, 0], ["S", "4a", 0.2381, 0.6131, 0.1636], ["Br", "4a", 0.0543, 0.9771, 0.8802], ["Br", "4a", 0.0852, 0.8666, 0.6841], ["Br", "4a", 0.1628, 0.6331, 0.4815], ["Br", "4a", 0.1939, 0.4853, 0.283], ["O", "4a", 0.0942, 0.3723, 0.0218], ["O", "4a", 0.1589, 0.8747, 0.1406]], "relaxed_in": "r²SCAN+rVV10", "starting_structure": "a calculated one from the Materials Project"}, "values": {"filled_shells": {"S 3p": {"electrons_per_atom": 2.6, "centre_eV": -5.18, "lower_mark_eV": -6.4, "upper_mark_eV": -1.7}, "Br 4p": {"electrons_per_atom": 5.1, "centre_eV": -1.29, "lower_mark_eV": -4.2, "upper_mark_eV": -0.3}, "O 2p": {"electrons_per_atom": 4.6, "centre_eV": -3.79, "lower_mark_eV": -6.3, "upper_mark_eV": -0.9}}, "shares_within_0.3_eV_of_the_valence_band_top_percent": {"Br 4p": 80, "O 2p": 10, "S 3p": 6, "the rest": 5}, "shares_within_0.3_eV_of_the_conduction_band_bottom_percent": {"Br 4p": 42, "S 3p": 38, "O 2p": 11, "the rest": 9}, "shares_of_the_highest_filled_state_percent": {"Br 4p": 79, "O 2p": 8, "S 3p": 6, "the rest": 7}, "shares_of_the_lowest_empty_state_percent": {"Br 4p": 44, "S 3p": 38, "O 2p": 8, "the rest": 9}}, "ground_state": {"method": "r²SCAN+rVV10", "program": "our DFT code", "energy_above_hull_meV_per_atom": 0, "magnetic_order": "none"}, "notes_on_the_results": {"notes": ["The remaining notes are on the crystal's structure and ground state.", "An estimate puts this formula's other structure higher. It rests on a stored DFT result in our DFT code's r²SCAN+D4, shifted by a fit to the scale of our DFT code's r²SCAN+rVV10. Only the shift depends on a structure that a learned potential relaxed."]}, "run_times": {"this_property": ["Our DFT code, r²SCAN+rVV10 single point with density of states (32 atoms, 63 k-points, 280-point k-mesh for the density of states): 1.8 min on 16 vCPUs (AMD EPYC)."]}}